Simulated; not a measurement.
{"formula": "CeAm2O4", "space_group": "Pbam", "property": "orbital make-up of the electronic states", "method": {"name": "r²SCAN+U (U = 1 eV on Ce), with Löwdin's projections of the states", "program": "dft", "known_error": "We haven't tested it with a U on an f shell, and without a U another choice of orbitals often changes a share by 10 to 60% of itself, and typically moves a centre by 0.1 eV, or by 0.3 for an early metal's d and 0.7 for a metal's p."}, "notes": ["The DFT code projects the states on free atoms' orbitals, made orthogonal by Löwdin's method, and our own script averages over energy, so counts and shares are approximate.", "A shell's centre is the mean energy of the middle 80% of its filled states, over all its element's atoms, and its marks are the means around their 10% and 90% points. Its count includes its share of the bonds, so a formally empty shell has one too.", "What a shell has below the lowest energy that is counted, as in the 2s bands of N, O and F, is left out, so its count can be short.", "Energies are from the Fermi level, and states are counted down to −12 eV. A shell may have gaps between its marks, so its centre is a mean and needn't be a level. Weight in a distant band can pull a mark far out, and the centre too.", "The U lowers the filled states of the shell that it acts on and raises the empty ones, so these figures depend on its size.", "In reality the 5f states of Am are much changed by spin–orbit coupling and by correlation, which are left out, so their figures are only a rough guide.", "Densities of states are of both spins, and are converged to about 5%, except beside narrow peaks and in dips. Those at the Fermi level are averaged over about 0.1 eV, so beside a steep edge they take in its tail.", "The rest of the states lies in shells that aren't named, such as most elements' outer s, or in no orbital, as between the atoms. Most metals' empty p shells aren't projected on, so their neighbours' counts and shares take in part of that weight.", "The d shells of Ce and Am are wide enough to take in part of the neighbours' states, so their weight in the filled states and at the Fermi level can be too high.", "These states are calculated without spin–orbit coupling, which would split Ce 4f.", "The remaining notes are on the crystal's structure and ground state.", "Nearly all the compounds of Am from which the hull is built are copies of like elements' compounds, so a missing competing phase is likelier than usual.", "A partly filled 5f shell has several states in r²SCAN, and a calculation can end in one that is up to 0.1 eV per atom above the lowest, with another gap and another ranking of the magnetic orders. In our tests against measurement, r²SCAN bound trivalent americium too weakly, by about 0.8 eV for each Am atom, and tetravalent by 0.4. So it can make americium divalent where it really isn't.", "The ground state's moments on americium are the spins alone, without the orbital moments that spin–orbit coupling brings. In trivalent americium, the usual kind, the orbital moment cancels the spin, so americium may really have no moment.", "r²SCAN+U can choose the wrong magnetic order, or give one to a crystal that really has none."], "caution": "The crystal's structure or ground state is in some doubt; see the notes after the results.", "structure": {"cell": {"a": 5.98, "b": 10.328, "c": 3.64}, "sites": [["Ce", "2a", 0, 0, 0], ["Am", "4h", 0.0505, 0.325, 0.5], ["O", "4g", 0.1647, 0.7875, 0], ["O", "4h", 0.2523, 0.0308, 0.5]], "relaxed_in": "r²SCAN+U (U = 1 eV on Ce)", "starting_structure": "a guess, made by putting other elements into another crystal's structure, with its cell estimated from like compounds, by learned potentials and a fit to DFT's volumes"}, "values": {"filled_shells": {"Ce 5d": {"electrons_per_atom": 1.2, "centre_eV": -4.98, "lower_mark_eV": -5.8, "upper_mark_eV": -3.2}, "Ce 4f": {"electrons_per_atom": 1.2, "centre_eV": -0.6, "lower_mark_eV": -4.1, "upper_mark_eV": 0.0}, "Am 6d": {"electrons_per_atom": 1.1, "centre_eV": -4.66, "lower_mark_eV": -5.7, "upper_mark_eV": -1.8}, "Am 5f": {"electrons_per_atom": 6.5, "centre_eV": -0.66, "lower_mark_eV": -1.8, "upper_mark_eV": -0.3}, "O 2p": {"electrons_per_atom": 4.7, "centre_eV": -4.5, "lower_mark_eV": -5.5, "upper_mark_eV": -3.5}}, "states_at_the_fermi_level_per_eV_per_atom": 1.13, "mean_states_per_eV_per_atom_in_ranges_from_the_fermi_level": {"−1.5 to 0 eV": 1.33, "−0.3 to 0 eV": 0.88, "0 to 0.3 eV": 0.48, "0 to 1.5 eV": 0.14}, "shares_at_the_fermi_level_percent": {"Am 5f": 56, "Ce 4f": 38, "O 2p": 4, "Am 6d": 1, "the rest": 1}, "states_at_the_fermi_level_per_eV_per_atom_of_its_element": {"Ce 5d": 0.031, "Ce 4f": 3.0, "Am 6d": 0.047, "Am 5f": 2.2, "O 2p": 0.082}}, "ground_state": {"method": "r²SCAN+U", "program": "dft", "energy_above_hull_meV_per_atom": 2, "magnetic_order": "ferromagnetic", "kind_of_order_is_decided_in_this_method": false}, "notes_on_the_results": {"notes": ["Within 1.5 eV of the Fermi level the density of states, per eV and atom and averaged over about 0.1 eV, is highest (3.18) at −0.55 eV. It stays above half of that from −0.83 to −0.33 eV. Unaveraged, it is under 0.002, as in a gap or a very light band, from about −3.12 to −1.22 eV.", "The remaining notes are on the crystal's structure and ground state.", "Two compounds that might be among its lowest competing phases, Ce₁₅AmO₂₄ (structure by analogy, space group C2, with 40 atoms in its primitive cell) and Ce₅Am₁₁O₂₄ (structure by analogy, space group P1, with 40 atoms in its primitive cell), went uncalculated, so the energy above the hull may be too low.", "The magnetic order is undecided, since the lowest states are too close to rank with confidence.", "The electrons with a U may settle in several states, and this is the lowest that a search found in this cell.", "r²SCAN puts the filled 5f levels of americium too high and the empty ones too low, which can close a gap, and then makes its magnetic order unreliable. Such salts are usually insulators, so the real crystal may well have a gap."]}, "run_times": {"this_property": ["r²SCAN+U single point with density of states (14 atoms, 240 k-points, 1,386-point k-mesh for the density of states, spin-polarised): 2.5 min on 16 vCPUs (Intel Xeon)."]}}